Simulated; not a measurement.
{"formula": "Na2Be4(B2O5)(BO3)2", "space_group": "P1", "property": "a calculation that gave no result", "of": "the gap in a hybrid that is tuned to an exact condition in this crystal", "method": {"name": "an optimally tuned hybrid, starting from the crystal as relaxed in r²SCAN", "program": "Our DFT code and perhaps 0.2.0; Quantum ESPRESSO 7.5 and the patched development version 8.0dev_s227 for the tuning; Wannier90 4.0.3", "in_general": "It is a PBE-based variant of Wing et al.'s hybrid (arXiv:2012.03278). Exact exchange has a share 1/ε∞ at long range. At short range it is tuned until removing an electron from a valence Wannier function costs its level's depth. Elements beyond Ni bring spin–orbit coupling. On 16 simple solids' measured cells, ours missed measured gaps by 0.13 eV on average, 0.4 at worst, allowing for omitted zero-point motion. Quantum ESPRESSO gives the energies, Wannier90 the function, pydefect the images' term and our DFT code the bands. Our own scripts find the share and the function's level and spread, and take spin–orbit coupling and off-mesh edges from a simpler hybrid."}, "notes": ["Its times may leave out other runs that it had begun."], "structure": {"cell": {"a": 8.833, "b": 12.73, "c": 15.227, "alpha": 90, "beta": 89.98, "gamma": 69.61}, "sites": [["Na", "1a", 0, 0, 0], ["Na", "1a", 0.0038, 0.5012, 0.6624], ["Na", "1a", 0.0246, 0.4315, 0.2057], ["Na", "1a", 0.0282, 0.9516, 0.5334], ["Na", "1a", 0.1128, 0.5442, 0.9013], ["Na", "1a", 0.1223, 0.9852, 0.7621], ["Na", "1a", 0.1273, 0.4668, 0.4373], ["Na", "1a", 0.1839, 0.9072, 0.2991], ["Na", "1a", 0.475, 0.0304, 0.7975], ["Na", "1a", 0.5234, 0.485, 0.9381], ["Na", "1a", 0.5262, 0.9624, 0.2608], ["Na", "1a", 0.5279, 0.4134, 0.4033], ["Na", "1a", 0.623, 0.0028, 0.0396], ["Na", "1a", 0.6254, 0.513, 0.7014], ["Na", "1a", 0.6471, 0.96, 0.5085], ["Na", "1a", 0.6575, 0.4373, 0.1597], ["Be", "1a", 0.0341, 0.7934, 0.8874], ["Be", "1a", 0.0352, 0.264, 0.0613], ["Be", "1a", 0.0439, 0.2723, 0.5518], ["Be", "1a", 0.0623, 0.7396, 0.3931], ["Be", "1a", 0.0979, 0.1872, 0.8896], ["Be", "1a", 0.1036, 0.6871, 0.0554], ["Be", "1a", 0.1071, 0.1499, 0.3971], ["Be", "1a", 0.1124, 0.6582, 0.5622], ["Be", "1a", 0.2892, 0.2979, 0.8066], ["Be", "1a", 0.3009, 0.7772, 0.6369], ["Be", "1a", 0.3088, 0.2537, 0.3092], ["Be", "1a", 0.3149, 0.7701, 0.1462], ["Be", "1a", 0.3312, 0.1813, 0.6459], ["Be", "1a", 0.3337, 0.7, 0.809], ["Be", "1a", 0.3338, 0.1772, 0.1374], ["Be", "1a", 0.3586, 0.6506, 0.3028], ["Be", "1a", 0.5326, 0.2803, 0.0627], ["Be", "1a", 0.5395, 0.7896, 0.8976], ["Be", "1a", 0.5453, 0.253, 0.5557], ["Be", "1a", 0.5504, 0.7547, 0.39], ["Be", "1a", 0.5905, 0.1911, 0.8955], ["Be", "1a", 0.6067, 0.6686, 0.0521], ["Be", "1a", 0.6109, 0.6771, 0.5612], ["Be", "1a", 0.6182, 0.1462, 0.388], ["Be", "1a", 0.7911, 0.2928, 0.8114], ["Be", "1a", 0.8071, 0.7627, 0.1475], ["Be", "1a", 0.8076, 0.7856, 0.6382], ["Be", "1a", 0.8154, 0.2526, 0.3065], ["Be", "1a", 0.8282, 0.6971, 0.8055], ["Be", "1a", 0.8342, 0.1656, 0.1389], ["Be", "1a", 0.8356, 0.189, 0.6475], ["Be", "1a", 0.8544, 0.6542, 0.3127], ["B", "1a", 0.0611, 0.2392, 0.7244], ["B", "1a", 0.072, 0.725, 0.7249], ["B", "1a", 0.0782, 0.1944, 0.2259], ["B", "1a", 0.0829, 0.708, 0.2247], ["B", "1a", 0.3025, 0.2464, 0.9748], ["B", "1a", 0.3053, 0.4828, 0.0923], ["B", "1a", 0.3118, 0.7465, 0.9765], ["B", "1a", 0.3158, 0.9854, 0.9392], ["B", "1a", 0.3174, 0.4588, 0.2605], ["B", "1a", 0.3219, 0.9711, 0.1088], ["B", "1a", 0.3299, 0.9783, 0.6079], ["B", "1a", 0.3308, 0.2029, 0.4747], ["B", "1a", 0.3339, 0.7057, 0.4753], ["B", "1a", 0.3405, 0.9572, 0.4389], ["B", "1a", 0.3455, 0.4883, 0.7642], ["B", "1a", 0.3493, 0.4576, 0.5933], ["B", "1a", 0.5644, 0.7467, 0.7248], ["B", "1a", 0.5659, 0.2298, 0.7267], ["B", "1a", 0.5738, 0.2062, 0.2244], ["B", "1a", 0.5897, 0.6927, 0.2235], ["B", "1a", 0.8002, -0.0072, 0.8502], ["B", "1a", 0.8081, 0.2376, 0.9759], ["B", "1a", 0.8166, 0.7393, 0.9756], ["B", "1a", 0.8166, 0.4719, 0.5176], ["B", "1a", 0.8185, 0.2191, 0.4749], ["B", "1a", 0.8197, 0.9869, 0.682], ["B", "1a", 0.8203, 0.4553, 0.3519], ["B", "1a", 0.8259, 0.7197, 0.4742], ["B", "1a", 0.8353, 0.9627, 0.1821], ["B", "1a", 0.8403, 0.4889, 0.8478], ["B", "1a", 0.8436, 0.4695, 0.0161], ["B", "1a", 0.8674, 0.9475, 0.3512], ["O", "1a", 0.0045, 0.7116, 0.1469], ["O", "1a", 0.011, 0.177, 0.303], ["O", "1a", 0.0153, 0.6901, 0.302], ["O", "1a", 0.1875, 0.0192, 0.4155], ["O", "1a", 0.2017, 0.5281, 0.5681], ["O", "1a", 0.207, 0.255, 0.7239], ["O", "1a", 0.2096, 0.5592, 0.0358], ["O", "1a", 0.213, 0.7469, 0.7237], ["O", "1a", 0.2126, 0.0584, 0.8824], ["O", "1a", 0.2166, 0.2213, 0.225], ["O", "1a", 0.2191, 0.2618, 0.8975], ["O", "1a", 0.228, 0.2389, 0.0522], ["O", "1a", 0.2293, 0.7243, 0.2273], ["O", "1a", 0.23, 0.7574, 0.898], ["O", "1a", 0.2309, 0.7557, 0.0544], ["O", "1a", 0.2435, 0.7237, 0.5511], ["O", "1a", 0.244, 0.2238, 0.5513], ["O", "1a", 0.2465, 0.4749, 0.1771], ["O", "1a", 0.248, 0.2093, 0.3972], ["O", "1a", 0.2501, 0.9089, 0.6314], ["O", "1a", 0.2616, 0.4275, 0.7994], ["O", "1a", 0.2597, 0.9751, 0.0235], ["O", "1a", 0.2617, 0.6945, 0.3977], ["O", "1a", 0.2875, 0.3836, 0.3155], ["O", "1a", 0.307, 0.8949, 0.1667], ["O", "1a", 0.3531, 0.0534, 0.6643], ["O", "1a", 0.3835, 0.5667, 0.8118], ["O", "1a", 0.3952, 0.0453, 0.1312], ["O", "1a", 0.3954, 0.9694, 0.5231], ["O", "1a", 0.405, 0.4671, 0.6783], ["O", "1a", 0.408, 0.5202, 0.2862], ["O", "1a", 0.4456, 0.8858, 0.3818], ["O", "1a", 0.446, 0.3808, 0.5376], ["O", "1a", 0.4556, 0.412, 0.0695], ["O", "1a", 0.4638, 0.2333, 0.9766], ["O", "1a", 0.4673, 0.9207, 0.9149], ["O", "1a", 0.4752, 0.7231, 0.9738], ["O", "1a", 0.4836, 0.7498, 0.8022], ["O", "1a", 0.4881, 0.2237, 0.8043], ["O", "1a", 0.4902, 0.7023, 0.4764], ["O", "1a", 0.4906, 0.2167, 0.1474], ["O", "1a", 0.4958, 0.1791, 0.4753], ["O", "1a", 0.4993, 0.21, 0.6498], ["O", "1a", 0.5, 0.7202, 0.6492], ["O", "1a", 0.5066, 0.1834, 0.2998], ["O", "1a", 0.511, 0.6908, 0.1463], ["O", "1a", 0.5145, 0.6911, 0.302], ["O", "1a", 0.6921, 0.5385, 0.0362], ["O", "1a", 0.6962, 0.0611, 0.9089], ["O", "1a", 0.7063, 0.2532, 0.7264], ["O", "1a", 0.7098, 0.763, 0.7237], ["O", "1a", 0.7215, 0.2191, 0.2247], ["O", "1a", 0.719, 0.2582, 0.9005], ["O", "1a", 0.7242, 0.0171, 0.3835], ["O", "1a", 0.7269, 0.5504, 0.5747], ["O", "1a", 0.7318, 0.2397, 0.0546], ["O", "1a", 0.7349, 0.7502, 0.5494], ["O", "1a", 0.7359, 0.2242, 0.3968], ["O", "1a", 0.7365, 0.7452, 0.8977], ["O", "1a", 0.74, 0.222, 0.5525], ["O", "1a", 0.7407, 0.734, 0.0529], ["O", "1a", 0.743, 0.6965, 0.2239], ["O", "1a", 0.7449, -0.005, 0.7641], ["O", "1a", 0.7471, 0.7245, 0.3962], ["O", "1a", 0.7488, 0.8952, 0.164], ["O", "1a", 0.7517, 0.4604, 0.4355], ["O", "1a", 0.7586, 0.423, 0.8192], ["O", "1a", 0.7984, 0.3814, 0.2931], ["O", "1a", 0.8108, 0.9083, 0.6243], ["O", "1a", 0.8478, 0.039, 0.1225], ["O", "1a", 0.8659, 0.5661, 0.7936], ["O", "1a", 0.8998, 0.0571, 0.6614], ["O", "1a", 0.9064, 0.4774, 0.9326], ["O", "1a", 0.9051, 0.523, 0.3309], ["O", "1a", 0.9106, 0.9553, 0.2635], ["O", "1a", 0.9318, 0.3926, 0.075], ["O", "1a", 0.9519, 0.9243, 0.8726], ["O", "1a", 0.9696, 0.404, 0.5377], ["O", "1a", 0.9725, 0.7395, 0.9744], ["O", "1a", 0.9726, 0.2123, 0.9746], ["O", "1a", 0.9776, 0.2083, 0.4747], ["O", "1a", 0.9795, 0.8718, 0.4022], ["O", "1a", 0.9842, 0.2376, 0.6468], ["O", "1a", 0.9893, 0.2248, 0.8015], ["O", "1a", 0.9919, 0.685, 0.4757], ["O", "1a", 0.9972, 0.724, 0.8036], ["O", "1a", 1.0019, 0.7033, 0.6499], ["O", "1a", 1.003, 0.1926, 0.1473]], "relaxed_in": "r²SCAN", "starting_structure": "a measured one from the Crystallography Open Database"}, "notes_on_the_results": {"notes": ["The run of the tuned hybrid didn't finish."]}, "run_times": {"this_calculation": ["Our DFT code, r²SCAN DFPT permittivity and Born charges with their ground state (168 atoms, 8 k-points, further k-points of its own for the field's response): 2.8 min on 16 vCPUs (AMD EPYC).", "pydefect, image-charge correction: 4 s on 4 vCPUs (AMD EPYC).", "Our DFT code, PBE-based global hybrid single point with band energies, unfinished (168 atoms, 4 k-points, bands at 1 k-point): 15 h on 32 vCPUs (AMD EPYC)."]}}